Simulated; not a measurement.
{"film": "MoSi2", "face": "tetragonal MoSi₂(110)", "precursor": "Mo(CO)6", "co_reactants": ["SiH4"], "about": "A calculated cycle of thermal atomic layer deposition (ALD), in growth on one face of the film itself, so it says nothing of nucleation on another material. Its values are calculated, and use a measurement only where they say so. The precursor and the process may never have been tried, and volatility wasn't calculated. * marks an adsorbed species, (g) a gas and (s) a solid. Formulas show which atoms are joined, and no multiple bonds.", "caveat": "In rev-vdW-DF2's tests of this slab with Cl, CO and an adatom, a finer k-mesh than the energies' moved an energy of adsorption by up to 0.005 eV (0.2%), a wider cell (where the site was the same) by 0.007 eV (0.3%), and more held layers by 0.04 eV (2.1%), where the percentages are of those energies' mean size. The film is taken to be this form of the crystal, though it may grow in another, or be amorphous.", "series": ["Thermal ALD on tetragonal MoSi₂(110) with SiH4, in which the metal's precursor changes", "Thermal ALD on tetragonal MoSi₂(110) from Mo(CO)6, in which the co-reactant changes", "Thermal ALD from Mo(CO)6 and SiH4, in which the film or its face changes"], "conditions": "Mo(CO)6 at 10 Pa for 2 s, then SiH4 at 100 Pa for 10 s, each followed by 5 s in vacuum.", "method": {"slab": "The slab was cut from the crystal at rev-vdW-DF2's lattice (a = 3.215, c = 7.867 Å), and is 6.8 Å thick, with its lowest 50% of atoms held and Mo and Si outermost. In rev-vdW-DF2 its surface energy is 8% above that of the lowest face that was tried, (112), at chemical potentials midway between those of the film's equilibria with its two neighbouring solids.", "dft": "Plane-wave PAW DFT in our DFT code. Each adsorbed fragment and each step was calculated alone on a slab about 11 to 14 Å wide. Learned potentials proposed poses and paths, and rev-vdW-DF2 gave the structures and the adsorbates' harmonic vibrations. r²SCAN+rVV10, optB88-vdW and RPBE are single points on those. optB88-vdW is close kin to rev-vdW-DF2, so their agreement shows little. RPBE has no dispersion, and can leave a molecule unbound on those structures, which acts as a false barrier to its landing, so its kinetics means little for bulky precursors.", "network": "The steps were listed by rule: the loss of each ligand, the scissions of small fragments, chosen transfers of H and of ligands, and the ways to volatile products. A step outside that list may be faster. A metal complex or silane that any of our cycles doses is taken only in the pose in which it lands, even where a step makes it on the face. Some have a form that is lower by 0.2 to about 2 eV, so such a step can be far too slow. No step here joins C* to C2*, which can matter. ", "rates": "Harmonic transition-state theory, on the adsorbates' own modes less a saddle's lowest, with those under 50 cm⁻¹ raised to that, and ideal gases with their full entropy. There's no tunnelling, and equivalent paths count once. Diffusion and a molecule's landing in its adsorbed state are assumed to have no barrier. An atom joins or leaves a solid, with no barrier, as a bare adatom. On a flat face a lone one usually lies well above the solid, so the last ligand may leave more easily at a real step or island. A metal atom can also do so with one of the face's O, as at a kink, and in a further run with one halogen. Either can give etching, which may or may not be real. Where DFT's layers of a compound film's own elements, or of Al or Zn, gather into islands, atoms also pass straight between those and the solids, which can speed etching as well as growth, though a step's values are a lone adatom's. Other atoms first have to leave theirs.", "simulation": "Our own mean-field rate equations, with 15 sites a nm² and nothing fitted to measurements, ran from the clean face for up to 100 cycles. Residues can go on building up for thousands, so even a growth that isn't marked as still changing may later fall, or stop. By-products never return, one with a metal, Si or B but no C or H leaves no faster than its vapour pressure in that functional allows (where it isn't also a reactant, and the calculated solids and 100 Pa of O2 can make it up; RPBE's is often many powers of ten above the others', and can give false etching), and the face keeps its structure. In a cycle, residues stay on top and block the face, and a solid that their chemical potentials favour is only noted. The precursor was also run by itself, on the steps that all its cycles on this face share, and once more with its metal's carbides, nitrides, oxides and phosphides free to grow and one atomic layer of the film within reach. Any carbon of its own can also become graphite, with no barrier, in a third such run, and in no other. In those three its own O, and its N except on a nitride, are crowded as its other fragments are. No other solid has a surface of its own, so the model can miss the growth of an oxide that ends a real window. The cycles ended sooner only where they repeated exactly, or were very slow to integrate. Any others are marked as still changing if their deposit varied by over 5% plus 0.005 atoms a nm² in the last 30, unless they swing. A swing's mean can depend on the time steps. The metal and each calculated compound of the film's two elements can grow, with no barrier to nucleation or to mixing, though a bare metal atom reaches a compound only through its pure solid, and one atomic layer of the earlier film can react in each cycle, or in the whole of a reactant's run by itself. Many windows rest on that depth. Si or B that nothing takes up stays adsorbed, so its dose limits itself by assumption. Bare foreign adatoms that are under 1e-20 a site name no solid, unless the face also holds islands of them, or bare carbon chains.", "crowding": "A fragment's binding weakens as in DFT's layers of it, or of one with the same two or more atoms other than H, and steeply beyond the densest, which a small cell can make too sharp for a large ligand. Any other, and NH3, is raised by the layer's spreading pressure times its van der Waals footprint, and if it's volatile by at most its binding. Any attraction in DFT's layers is left out, unless single atoms gather into islands. A gas with a calculated vapour pressure counts as volatile above 1e-4 Pa, a sharp switch that can itself start or stop the growth. Only this cycle's own layers lend their curves, so another cycle on this face may crowd the same fragment differently. A molecule that may lie on top of the layer takes almost no room, so one that evaporates slowly can pile up past a layer. A metal complex's saddle is raised as its reactants are, and any other by the mean of its two sides. There are no hydrogen bonds between unlike species, so NH3 and H2O are hindered too much. In 5678 of our rev-vdW-DF2 calculations of a fragment or a saddle in a layer of another, made after this rule was chosen, the mean rise was 0.52 eV, and 0.80 eV by this rule, whose mean error was 0.50 eV (77% of the rises' mean size). 40% of those layers were of O, CO, Cl or F, and 75% on pure metals. A full layer can jam, since a step's products need their whole size in it, which can give a false lack of growth. Growth can be very sensitive to those sizes: making one residue 7% smaller cut one cycle's a hundredfold, and giving fragments that differ only in H their own sizes, in place of one, moved some onsets by over 200 K, in several functionals alike. The model also assumes that H crowds only H, that bare metal atoms crowd only each other, that a co-reactant's own O, N, halogen, Si, B, Al or Zn species crowd only each other (but for O beside a halide or oxide precursor), and that all the rest crowd each other. In DFT's layers those groups do crowd each other. The assumption stands in for a real layer's defects and for reactions on top of it, so the groups' amounts can add up to more than a real face holds. One further run has a single group."}, "checks_against_measurements": ["This model missed our pass mark against published processes (70% of each outcome right, and temperatures within 50 K, better than guessing their median and 75% in order). So did an earlier version, whose cases guided its changes. It ran at its own doses, on flat faces, and is fitted to no case, but wasn't built blind to any. Growth counted, self-limited or not, at any temperature that the paper tried, unless one foreign solid stayed favoured. The figures are rev-vdW-DF2's. Its new cases are too few for a pass. Of 6 processes that grew the metal, it grew it in 3, but all of those are just old cases with one more dose. In 6 that grew an oxide or a nitride, it grew no metal, but nothing else either. For 7 precursors, its temperatures of decomposition were a mean 219 K from the published ones (42% of the absolute temperature; +162 K with its sign), or 120 K (23%; +40 K) if their carbon can become graphite, against 85 K for guessing their median. Many of the published ones are only upper bounds, and one is disputed. On the old cases, which are no test of the changes, it grew the metal in 19 of the 24 that did (RPBE in 4, and rev-vdW-DF2 in 2 if every adsorbate crowds every other), and wrongly in 3 of the 11 that didn't. It was off by 78 K (16%; +58 K) in 18 lowest reported temperatures of growth, against 47 K for guessing, and by 267 K (50%; +255 K) in 8 of decomposition, or 126 K (24%; +37 K) with graphite, against 86 K. Temperatures outside 50 to 650 °C count as those ends, and without graphite 9 of the 15 precursors didn't decompose below 650 °C. Most of the processes that grew the metal burn the ligands of Ru, Rh or Ir, and none confirms the model's growth from a chloride, or of a silicide or an aluminide.", "The model also missed our pass mark on published processes for Co, Cu, Ni, Pt, W and four nitrides, with no silicide or aluminide among them. They were listed beforehand, but the model was then changed after runs on closely related cycles, and a few weren't calculated. In rev-vdW-DF2 it grew the metal in 13 of 15 that did (7 if every adsorbate crowds every other, and 4 in RPBE), though two of those were only a Cu precursor's own decomposition. The count stayed at 13 until more of nitrogen's steps were added, which made it 14, but that came after these results had been seen, so the gain is no test. It grew the metal in just 2 of 12 more that had been set aside as poorer tests. It grew a conducting nitride in 2 of 10 that did, and only from 450 °C. Of 28 that gave an oxide, another nitride or nothing, it wrongly grew the conductor in 11 (4 with that crowding), and nothing in 14. With O₂ or O₃ as the only co-reactant, all 12 processes of Co, Cu, Ni and W really gave oxides, but it gave the metal in 7. It was off by a mean 122 K (23% of the absolute temperature; +89 K with its sign) in 11 lowest reported temperatures of growth, most of all on the nitrides, against 79 K for guessing their median. In 11 temperatures of decomposition, many only bounds and none on Cu or Ni, it was off by 264 K (51%; +264 K), or 135 K (26%; +84 K) with graphite, against 66 K. Those figures count as 650 °C the 2 that didn't grow below that, and the 7 that didn't decompose (1 with graphite).", "Against the tabulated enthalpies of 26 whole reactions of 12 precursors (halides, carbonyls and RuO₄), for each molecule of precursor, the mean absolute error was 1.57 eV (47% of the mean size) in rev-vdW-DF2, 1.59 (47%) in r²SCAN+rVV10, 1.94 (57%) in optB88-vdW and 1.76 (52%) in RPBE. Every one was too far uphill in every method, so the methods' spread doesn't show this error. VASP repeated three of them in all but RPBE, and was a further 0.05 to 0.36 eV uphill (2% to 13% of the error). In rev-vdW-DF2, 93 differences between them of over 0.3 eV (5.1 on average) were 15% off, and 95% had the right sign. So rev-vdW-DF2 missed our pass mark (0.5 eV and 15%). For 3 that burn two precursors' ligands, the mean absolute error was 5.53 eV (8.9% of the mean size) in rev-vdW-DF2, 4.46 (7.1%) in r²SCAN+rVV10, 5.67 (9.1%) in optB88-vdW and 4.88 (7.8%) in RPBE. So rev-vdW-DF2 missed our pass mark (the same).", "Against 15 barriers of small molecules on Ru, Rh, Ir and NiAl, derived from measurements (three are those of functionals that match molecular beams, one of them RPBE), the mean absolute error was 0.41 eV (46% of the mean size) in rev-vdW-DF2, 0.50 (55%) in r²SCAN+rVV10, 0.35 (39%) in optB88-vdW and 0.16 (18%) in RPBE. On average rev-vdW-DF2 put the 7 from the gas 0.56 eV (77%) too low, the 5 splittings on the surface 0.29 eV (31%) too low and the 3 recombinations 0.28 eV (22%) too high. In rev-vdW-DF2, 29 differences between them of over 0.2 eV (0.87 on average) were 58% off, and 86% had the right sign. So rev-vdW-DF2 missed our pass mark (0.2 eV and 25%, with differences under 50% off and 85% right in sign). RPBE met it. Trends between faces are barely tested. No measured case had a halogen, a precursor or a large ligand, or was on Mo or a silicide.", "Against 9 binding energies of H, O and small molecules on Ru, Rh and Ir, derived from measurements, the mean absolute error was 0.33 eV (29% of the mean size) in rev-vdW-DF2, 0.49 (43%) in r²SCAN+rVV10, 0.33 (29%) in optB88-vdW and 0.29 (25%) in RPBE. In rev-vdW-DF2, all of them were too strong. RPBE's error is mostly that of NH₃ and two alkanes, which it binds too weakly or not at all. In rev-vdW-DF2, 7 differences between them of over 0.2 eV (0.61 on average) were 25% off, and 100% had the right sign. So rev-vdW-DF2 missed our pass mark (0.2 eV and 25%, with differences under 50% off and 85% right in sign). Trends between faces are barely tested. No measured case had a halogen, a precursor or a large ligand, or was on Mo or a compound."], "this_network": {"fragments": 43, "steps": {"with a saddle": 59, "with no saddle on their lowest proposed path": 2, "with an estimated top": 1}, "layers": 14}, "how_steps_are_given": "Each functional's list is the reaction energy and the barrier (electronic, in eV), and log10 of the rate constant per second at 200, 300 and 400 °C. All are for the bare face, and count from reactants that lie apart, so crowding changes them. A rate is the constant times each reactant's coverage, and a landing's is for one site at its dose's pressure. The bonds and the prefactor are rev-vdW-DF2's, and the prefactor goes with the electronic barrier at 300 °C. The lists of fastest steps rank only scissions, chosen transfers and desorption, and not additions or most other reverse steps, which may be faster.", "cycle": {"simulation": "rev-vdW-DF2's at 225 °C", "outcome": "unlimited growth, with solid SiC favoured", "its last cycle's balance for each Mo atom, to two figures, without traces but with side reactions, which an endless supply of gas can make huge": "Mo(CO)6(g) + 2 SiH4(g) → MoSi2(s) + 6 CO(g) + 4 H2(g)", "route": "One closed route along that cycle's net flows, for one unit of MoSi2. Others run beside it, so its net reaction needn't be the balance.", "net": {"reaction": "Mo(CO)6(g) + 2 SiH4(g) → MoSi2(s) + 6 CO(g) + 4 H2(g)", "electronic energy, and free energy at 200, 300 and 400 °C with each gas at 1 bar, in eV": {"rev-vdW-DF2": [3.27, -1.48, -2.38, -3.27], "r²SCAN+rVV10": [3.42, -1.33, -2.22, -3.12], "optB88-vdW": [3.69, -1.06, -1.95, -2.85], "RPBE": [3.15, -1.6, -2.49, -3.39]}, "agreement": "The functionals agree on the sign at 300 °C, where they differ by up to 0.54 eV, or 24% of its mean size.", "by_other_methods": {"about": "Enthalpy at 298 K, partly from measurement. The gases and the solid's free atoms are in each method, in Gaussians, with rev-vdW-DF2's vibrations. The atoms condense by their elements' measured enthalpies of sublimation (CRC Handbook, 2000), and a compound forms from its elements in rev-vdW-DF2. It has no spin–orbit coupling, whose lowering of a heavy atom would put deposition further downhill. No rate or simulation uses it. Against the tabulated enthalpies of 12 reductions of gaseous halides and oxides by H₂, the mean absolute error was 0.46 eV (20% of the mean size) in ωB97M-V, 0.55 (23%) in ωB97M(2) and 0.35 (15%) in CCSD(T). So ωB97M-V missed our pass mark (0.5 eV and 15%). On the 26 reactions by which the slabs' methods were checked, the mean absolute error was 0.72 eV (21% of the mean size) in ωB97M-V, 0.85 (25%) in ωB97M(2) and 0.32 (9.4%) in CCSD(T). On the 3 that burn ligands, the mean absolute error was 1.68 eV (2.7% of the mean size) in ωB97M-V, 1.68 (2.7%) in ωB97M(2) and 0.32 (2.1%) in CCSD(T) (on the 1 that gave a value). No scored case had Rh or Ir.", "enthalpy_at_25_°C_eV": {"CCSD(T)": 0.58, "ωB97M-V": 0.44, "ωB97M(2)": 1.26}}}, "doses": [{"dose": "Mo(CO)6", "sum": "Mo(CO)6(g) + 2 Si* → MoSi2(s) + 6 CO(g)", "steps": [{"step": "Mo(CO)6(g) → Mo(CO)6*", "rev-vdW-DF2": [-1.15, 0.0, 3.7, 3.7, 3.6], "r²SCAN+rVV10": [-1.25, 0.0, 3.7, 3.7, 3.6], "optB88-vdW": [-1.17, 0.0, 3.7, 3.7, 3.6], "RPBE": [0.68, 0.68, -8.6, -7.2, -6.2]}, {"step": "Mo(CO)6* → Mo(CO)5* + CO*", "note": "Its top is the highest of several saddles.", "rev-vdW-DF2": [-2.52, 0.3, 9.4, 10.0, 10.3], "r²SCAN+rVV10": [-2.63, 0.36, 8.8, 9.4, 9.9], "optB88-vdW": [-2.34, 0.33, 9.1, 9.7, 10.1], "RPBE": [-2.19, 0.31, 9.3, 9.8, 10.2], "bonds_at_the_saddle": "Mo–C 2.08 Å", "log10_prefactor": 12.6}, {"step": "Mo(CO)5* → Mo(CO)4* + CO*", "note": "Its lowest proposed path had no saddle. Any further barrier is the height of a pose on that path over the lowest one.", "rev-vdW-DF2": [-1.29, 0.3, 10.5, 11.1, 11.6], "r²SCAN+rVV10": [-1.37, 0.27, 10.9, 11.4, 11.8], "optB88-vdW": [-1.26, 0.23, 11.3, 11.8, 12.1], "RPBE": [-1.1, 0.07, 13.0, 13.1, 13.1], "log10_prefactor": 13.8}, {"step": "Mo(CO)4* → Mo(CO)3* + CO*", "rev-vdW-DF2": [-0.03, 0.22, 11.4, 11.8, 12.1], "r²SCAN+rVV10": [0.01, 0.23, 11.2, 11.7, 12.0], "optB88-vdW": [-0.07, 0.21, 11.5, 11.9, 12.2], "RPBE": [-0.52, 0.0, 13.0, 13.1, 13.1], "bonds_at_the_saddle": "Mo–O 3.09 Å", "log10_prefactor": 13.7}, {"step": "Mo(CO)3* → Mo(CO)2* + CO*", "note": "Its lowest proposed path only rose, with no saddle, so the barrier is a lower bound for that path.", "rev-vdW-DF2": [-0.6, 0.59, 7.7, 8.8, 9.6], "r²SCAN+rVV10": [-0.53, 0.68, 6.8, 8.1, 9.0], "optB88-vdW": [-0.56, 0.56, 8.0, 9.1, 9.8], "RPBE": [-0.49, 0.45, 9.2, 10.0, 10.6], "log10_prefactor": 14.0}, {"step": "Mo(CO)2* → Mo(CO)* + CO*", "rev-vdW-DF2": [0.47, 0.74, 5.1, 6.5, 7.5], "r²SCAN+rVV10": [0.55, 0.77, 4.8, 6.2, 7.3], "optB88-vdW": [0.37, 0.63, 6.3, 7.5, 8.3], "RPBE": [0.43, 0.58, 6.8, 7.9, 8.7], "bonds_at_the_saddle": "Mo–O 2.85 Å", "log10_prefactor": 13.0}, {"step": "Mo(CO)* → Mo* + CO*", "rev-vdW-DF2": [-0.06, 0.05, 12.1, 12.2, 12.3], "r²SCAN+rVV10": [0.02, 0.05, 12.1, 12.3, 12.3], "optB88-vdW": [-0.04, 0.07, 11.9, 12.0, 12.1], "RPBE": [-0.2, 0.0, 12.9, 12.9, 12.8], "bonds_at_the_saddle": "Mo–O 2.88 Å", "log10_prefactor": 12.7}, {"step": "CO* → CO(g)", "times": "6", "rev-vdW-DF2": [2.03, 2.03, -5.3, -1.7, 0.8], "r²SCAN+rVV10": [2.08, 2.08, -5.9, -2.2, 0.4], "optB88-vdW": [1.99, 1.99, -4.8, -1.3, 1.1], "RPBE": [1.62, 1.62, -1.0, 1.9, 3.8], "log10_prefactor": 16.2}, {"step": "Mo* → Mo(s)", "reaction_energy_eV": {"rev-vdW-DF2": -1.89, "r²SCAN+rVV10": -2.04, "optB88-vdW": -1.8, "RPBE": -1.8}}, {"step": "1/2 Mo(s) + Si* → 1/2 MoSi2(s)", "times": "2", "reaction_energy_eV": {"rev-vdW-DF2": -0.36, "r²SCAN+rVV10": -0.43, "optB88-vdW": -0.25, "RPBE": -0.44}}]}, {"dose": "SiH4", "sum": "2 SiH4(g) → 4 H2(g) + 2 Si*", "steps": [{"step": "SiH4(g) → SiH4*", "times": "2", "rev-vdW-DF2": [-1.29, 0.0, 5.2, 5.1, 5.1], "r²SCAN+rVV10": [-1.41, 0.0, 5.2, 5.1, 5.1], "optB88-vdW": [-1.13, 0.0, 5.2, 5.1, 5.1], "RPBE": [-0.62, 0.0, 5.2, 5.1, 5.1]}, {"step": "SiH4* → SiH3* + H*", "times": "2", "rev-vdW-DF2": [0.03, 0.03, 12.8, 12.9, 12.9], "r²SCAN+rVV10": [0.13, 0.13, 11.9, 12.3, 12.5], "optB88-vdW": [-0.03, 0.02, 12.8, 12.9, 12.9], "RPBE": [0.02, 0.03, 12.7, 12.8, 12.8], "bonds_at_the_saddle": "Si–H 2.40 Å", "log10_prefactor": 13.1}, {"step": "SiH3* → SiH2* + H*", "times": "2", "rev-vdW-DF2": [-0.27, 0.22, 11.5, 11.8, 12.1], "r²SCAN+rVV10": [-0.34, 0.22, 11.4, 11.8, 12.0], "optB88-vdW": [-0.21, 0.26, 11.0, 11.4, 11.7], "RPBE": [-0.18, 0.23, 11.3, 11.7, 12.0], "bonds_at_the_saddle": "Si–H 2.51 Å", "log10_prefactor": 13.7}, {"step": "SiH2* → SiH* + H*", "times": "2", "note": "Its top isn't a converged saddle, but is held where a learned potential's was.", "rev-vdW-DF2": [0.09, 0.1, 12.3, 12.4, 12.5], "r²SCAN+rVV10": [0.13, 0.13, 12.1, 12.3, 12.4], "optB88-vdW": [0.07, 0.11, 12.2, 12.3, 12.5], "RPBE": [0.11, 0.11, 12.2, 12.4, 12.5], "log10_prefactor": 13.3}, {"step": "SiH* → Si* + H*", "times": "2", "rev-vdW-DF2": [-0.04, 0.19, 11.4, 11.7, 11.9], "r²SCAN+rVV10": [0.05, 0.3, 10.2, 10.7, 11.0], "optB88-vdW": [-0.04, 0.2, 11.3, 11.6, 11.8], "RPBE": [0.06, 0.26, 10.6, 11.1, 11.3], "bonds_at_the_saddle": "Si–H 2.08 Å", "log10_prefactor": 13.3}, {"step": "2 H* → H2*", "times": "4", "rev-vdW-DF2": [-0.14, 0.15, 11.0, 11.3, 11.5], "r²SCAN+rVV10": [-0.21, 0.1, 11.5, 11.7, 11.8], "optB88-vdW": [-0.1, 0.22, 10.3, 10.7, 11.0], "RPBE": [-0.2, 0.11, 11.4, 11.6, 11.8], "bonds_at_the_saddle": "H–H 1.38 Å", "log10_prefactor": 12.6}, {"step": "H2* → H2(g)", "times": "4", "rev-vdW-DF2": [0.61, 0.61, 8.6, 9.6, 10.3], "r²SCAN+rVV10": [0.69, 0.69, 7.7, 8.9, 9.7], "optB88-vdW": [0.55, 0.55, 9.3, 10.1, 10.7], "RPBE": [0.38, 0.38, 11.1, 11.6, 12.0], "log10_prefactor": 15.0}]}]}, "competing_reactions": {"fastest_steps_of_each_reactant_and_ligand": {"Mo(CO)6*": [{"step": "Mo(CO)6* → Mo(CO)5* + CO*", "values": "as above"}, {"step": "Mo(CO)6* → Mo(CO)6(g)", "rev-vdW-DF2": [1.15, 1.15, 5.8, 7.8, 9.2], "r²SCAN+rVV10": [1.25, 1.25, 4.7, 6.9, 8.5], "optB88-vdW": [1.17, 1.17, 5.6, 7.7, 9.1], "RPBE": [-0.68, 0.0, 13.0, 13.1, 13.1], "log10_prefactor": 17.9}], "SiH4*": [{"step": "SiH4* → SiH3* + H*", "values": "as above"}, {"step": "SiH4* → SiH4(g)", "rev-vdW-DF2": [1.29, 1.29, 1.9, 4.3, 5.9], "r²SCAN+rVV10": [1.41, 1.41, 0.6, 3.2, 5.0], "optB88-vdW": [1.13, 1.13, 3.5, 5.6, 7.1], "RPBE": [0.62, 0.62, 9.0, 10.2, 10.9], "log10_prefactor": 15.6}], "CO*": [{"step": "CO* → CO(g)", "values": "as above"}, {"step": "CO* → C* + O*", "rev-vdW-DF2": [-0.33, 1.7, -5.9, -2.9, -0.7], "r²SCAN+rVV10": [-0.55, 1.69, -5.9, -2.8, -0.7], "optB88-vdW": [-0.36, 1.68, -5.7, -2.7, -0.6], "RPBE": [0.07, 2.04, -9.6, -5.9, -3.3], "bonds_at_the_saddle": "C–O 1.87 Å", "log10_prefactor": 12.0}]}, "the_precursor_alone": {"about": "One dose and purge of the precursor on the clean face at 400 °C, in rev-vdW-DF2's simulation.", "gases_given_off_less_taken_up_per_nm2": {"CO(g)": 820, "Mo(CO)6(g)": -140, "CO2(g)": 0.022}, "left_on_each_nm2": {"C*": 0.12, "O*": 0.1}, "one_of_its_routes": "Mo(CO)6(g) → Mo(s) + 6 CO(g)", "steps": [{"step": "Mo(CO)6(g) → Mo(CO)6*", "values": "as above"}, {"step": "Mo(CO)6* → Mo(CO)5* + CO*", "values": "as above"}, {"step": "Mo(CO)5* → Mo(CO)4* + CO*", "values": "as above"}, {"step": "Mo(CO)4* → Mo(CO)3* + CO*", "values": "as above"}, {"step": "Mo(CO)3* → Mo(CO)2* + CO*", "values": "as above"}, {"step": "Mo(CO)2* → Mo(CO)* + CO*", "values": "as above"}, {"step": "Mo(CO)* → Mo* + CO*", "values": "as above"}, {"step": "CO* → CO(g)", "times": "6", "values": "as above"}, {"step": "Mo* → Mo(s)", "values": "as above"}]}, "by_thermodynamics": {"about": "Each reactant's most favourable overall reaction by itself or with the film, whatever its rate, among the calculated solids and this network's gases, by rev-vdW-DF2's free energy at 300 °C.", "Mo(CO)6": {"reaction": "8/3 MoSi2(s) + Mo(CO)6(g) → 3 SiO2(s) + 11/3 MoC(s) + 7/3 SiC(s)", "electronic energy, and free energy at 200, 300 and 400 °C with each gas at 1 bar, in eV": {"rev-vdW-DF2": [-16.04, -13.98, -13.54, -13.11], "r²SCAN+rVV10": [-17.69, -15.62, -15.19, -14.76], "optB88-vdW": [-17.06, -15.0, -14.56, -14.13], "RPBE": [-11.24, -9.18, -8.74, -8.31]}, "agreement": "The functionals agree on the sign at 300 °C, where they differ by up to 6.45 eV, or 50% of its mean size."}, "SiH4": {"reaction": "SiH4(g) → Si(s) + 2 H2(g)", "electronic energy, and free energy at 200, 300 and 400 °C with each gas at 1 bar, in eV": {"rev-vdW-DF2": [-0.24, -0.74, -0.84, -0.94], "r²SCAN+rVV10": [-0.18, -0.69, -0.78, -0.88], "optB88-vdW": [-0.2, -0.7, -0.8, -0.9], "RPBE": [0.0, -0.51, -0.6, -0.7]}, "agreement": "The functionals agree on the sign at 300 °C, where they differ by up to 0.24 eV, or 32% of its mean size."}}, "decomposition_in_the_gas": {"method": "Single points in Gaussian bases in our DFT code, on PBE0-D3(BJ) structures, for the single steps that a search with the learned potential OrbMol-v2 found likeliest. Saddles have transition-state theory's rates, and bonds that break without one a ceiling, from rejoining at every collision. The rates are for 10 Pa of the vapour in 100 Pa of N2, and are forward ones alone, so less is lost where the products rejoin. Surfaces, chains and routes of several steps aren't counted, and can be far faster. Against 5 measured rates of silanes' and aluminium alkyls' eliminations at high pressure, the rates were off by a mean factor of 18.1 in ωB97M-V, 19.8 in PBE0-D3(BJ) and 86.0 in r²SCAN-D4. As free-energy barriers, in ωB97M-V, 8 differences between them of over 0.2 eV (0.68 on average) were 29% off, and 100% had the right sign. So ωB97M-V missed our pass mark (tenfold, with differences under 50% off and 85% right in sign). No transition metal's rate was checked, nor the slowing at low pressure. These rates aren't in the simulation.", "Mo(CO)6": {"fastest_at_400_°C": "Mo(CO)6 → Mo(CO)5 + CO", "log10 of a ceiling on the calculated channels' forward rate per second at 200, 300 and 400 °C": {"ωB97M-V": [1.6, 4.4, 5.6], "PBE0-D3(BJ)": [0.0, 3.2, 5.1], "r²SCAN-D4": [0.0, 3.2, 5.1], "ωB97M(2)": [0.3, 3.5, 5.2], "CCSD(T)": [1.2, 4.1, 5.5]}}, "SiH4": {"fastest_at_400_°C": "SiH4 → SiH2 + H2", "doubts": ["This molecule is one of the check's. At 837 °C and high pressure, ωB97M-V's rate for single molecules is 7.4 times too slow."], "log10 of the calculated channels' forward rate per second at 200, 300 and 400 °C": {"ωB97M-V": [-13.9, -9.4, -6.3], "PBE0-D3(BJ)": [-14.8, -10.2, -6.9], "r²SCAN-D4": [-15.2, -10.5, -7.2], "ωB97M(2)": [-14.9, -10.2, -7.0], "CCSD(T)": [-14.4, -9.8, -6.7]}}}}, "simulated_growth": {"about": "Simulated every 25 °C. Growth is the metal's atoms a nm² in the last cycle, and counts from 0.15. It's unlimited, as in chemical vapour deposition, if it's over 30 or if a dose of the precursor by itself still deposits over a quarter as much after 200 to 1,900 s of it, on the shared steps, which lack any traps or routes that this cycle's add. That deposit may then still be changing, by tenfold or more. What one reactant deposits otherwise is named at about that share, and etching is a net loss of the metal. Such rates assume an endless supply of gas. Self-limited growth needn't be saturated, since the cycle may clear the residues that stop a reactant by itself. A window is where growth is self-limited, the metal's share of the deposit is within 9 at.% of the film's, the precursor doesn't go on depositing with its residues, and no foreign solid is named. One is named only if it's favoured at the end of every dose (in unlimited growth, of the precursor's), among the elements and the incomplete set of compounds, nearly all binary, that were calculated. The face also has to hold over one atom a nm² of each of its foreign elements, even if only in whole ligands, so a solid may be favoured within a window too. Of several, the one that gains most for each of its atoms is named, though another may be more stable. All four functionals put every checked deposition from a halide, a carbonyl or RuO4 too far uphill, by about half of its enthalpy's mean size, so a lack of growth, or etching, may be false even where they agree.", "doubt": "Any metal from the precursor by itself grows at this compound face's rates, though it would soon cover the face, so such growth may be false. The precursor's carbon has no sink in the model's main runs, so any that stays shuts the face, and limits the growth by assumption. A lack of deposition by the precursor alone, or a window's upper end, is therefore no sign that it's stable. In the other limit, if its carbon can also become graphite with no barrier, which may be too easy, the precursor alone first goes on depositing at 225 °C in rev-vdW-DF2. Only bare C atoms and chains become graphite, so any other fragments can jam the face, and delay that by over 100 K. Growth counts as self-limited at 400 °C in r²SCAN+rVV10, though it's unlimited at a lower temperature. Only thresholds tell the two apart, so it may still rise in step with the dose. In rev-vdW-DF2 at 400 °C a dose converts or removes nearly all of the main solid in the one layer within reach, so with a deeper reach it might go on.", "rev-vdW-DF2": {"outcomes": {"50 to 200 °C": "no growth of MoSi2, with solid SiC favoured", "225 °C": "unlimited growth, with solid SiC favoured", "250 to 300 °C": "unlimited growth, with solid C favoured", "325 to 375 °C": "unlimited growth, with solid C favoured; the precursor by itself deposits more if its residues can form Mo2C", "400 to 425 °C": "unlimited growth, with solid C favoured; a dose converts or removes nearly all of the main solid within reach, so the amounts may depend on that assumed depth; the precursor by itself deposits more if its residues can form Mo2C", "450 °C": "unlimited growth, with solid C favoured; the precursor by itself deposits more if its residues can form Mo2C", "475 to 650 °C": "unlimited growth, with solid C favoured; a dose converts or removes nearly all of the main solid within reach, so the amounts may depend on that assumed depth; the precursor by itself deposits more if its residues can form Mo2C"}, "°C": [100, 150, 200, 250, 300, 350, 400], "Mo in a cycle": [0, 0.0072, 0.07, 0.66, 3.8, 16, 50], "Si in a cycle": [0, 0.014, 0.14, 1.3, 7.5, 31, 100], "Mo from the precursor alone, with no sink for its carbon": [0, 0.0069, 0.07, 0.64, 4.3, 15, 13], "the same if its residues can form solids": [0, 0.0069, 0.07, 0.64, 4.9, 29, 140], "Mo from the precursor alone, if its residues can form solids, and its carbon graphite, with no barrier": [0, 0.0069, 0.07, 0.64, 4.9, 29, 140], "still_changing_in_the_last_cycle": "300 to 650 °C", "C left in broken ligands by its first dose": [0, 0, 0, 0, 0.014, 0.12, 0.12], "at_200_°C_where_the_cycles_give_no_growth": {"left_on_each_nm2": {"Si*": 14, "CO*": 5.6}, "most_limiting_step": "CO* → CO(g), in the dose and purge of Mo(CO)6. Its barrier on the bare face is 2.03 eV. Made ten times faster both ways, it raises the growth a few cycles later from 0.07 to 0.27, the most of 13 tried that pile up no residue. Over the last 20 of 200 more cycles the mean growth is 0.27 with that haste, and 0.07 without."}}, "r²SCAN+rVV10": {"outcomes": {"50 °C": "no growth of MoSi2, with solid SiO2 favoured", "75 to 175 °C": "no growth of MoSi2, with solid SiC favoured", "200 to 225 °C": "no growth of MoSi2, with solid SiO2 favoured", "250 to 300 °C": "unlimited growth, with solid C favoured", "325 to 375 °C": "unlimited growth, with solid C favoured; the precursor by itself deposits more if its residues can form Mo2C", "425 to 650 °C": "unlimited growth, with solid C favoured; the precursor by itself deposits more if its residues can form Mo2C"}, "°C": [100, 150, 200, 250, 300, 350, 400], "Mo in a cycle": [0, 0, 0.034, 0.34, 2.4, 8.5, 28], "Si in a cycle": [0, 0.0067, 0.069, 0.69, 4.9, 17, 56], "Mo from the precursor alone, with no sink for its carbon": [0, 0, 0.034, 0.33, 2.5, 8.2, 7.0], "the same if its residues can form solids": [0, 0, 0.034, 0.33, 2.7, 17, 81], "Mo from the precursor alone, if its residues can form solids, and its carbon graphite, with no barrier": [0, 0, 0.034, 0.33, 2.7, 17, 81], "still_changing_in_the_last_cycle": "75 and 325 to 650 °C", "C left in broken ligands by its first dose": [0, 0, 0, 0, 0.014, 0.18, 0.25], "at_225_°C_where_the_cycles_give_no_growth": {"left_on_each_nm2": {"Si*": 14, "CO*": 5.6}, "most_limiting_step": "CO* → CO(g), in the dose and purge of Mo(CO)6. Its barrier on the bare face is 2.08 eV. Made ten times faster both ways, it raises the growth a few cycles later from 0.11 to 0.46, the most of 13 tried that pile up no residue. Over the last 20 of 200 more cycles the mean growth is 0.47 with that haste, and 0.11 without."}}, "optB88-vdW": {"outcomes": {"50 to 175 °C": "no growth of MoSi2, with solid SiC favoured", "200 °C": "no growth of MoSi2, with solid SiO2 favoured", "225 to 275 °C": "unlimited growth, with solid C favoured", "300 to 350 °C": "unlimited growth, with solid C favoured; the precursor by itself deposits more if its residues can form Mo2C", "375 to 650 °C": "unlimited growth, with solid C favoured; a dose converts or removes nearly all of the main solid within reach, so the amounts may depend on that assumed depth; the precursor by itself deposits more if its residues can form Mo2C"}, "°C": [100, 150, 200, 250, 300, 350, 400], "Mo in a cycle": [0, 0.0089, 0.1, 1.0, 5.5, 26, 58], "Si in a cycle": [0, 0.018, 0.2, 2.0, 11, 51, 120], "Mo from the precursor alone, with no sink for its carbon": [0, 0.0085, 0.1, 0.99, 6.3, 24, 12], "the same if its residues can form solids": [0, 0.0085, 0.1, 0.99, 7.7, 44, 210], "Mo from the precursor alone, if its residues can form solids, and its carbon graphite, with no barrier": [0, 0.0085, 0.1, 0.99, 7.7, 44, 210], "still_changing_in_the_last_cycle": "300 to 650 °C", "C left in broken ligands by its first dose": [0, 0, 0, 0, 0.021, 0.094, 0.12], "at_200_°C_where_the_cycles_give_no_growth": {"left_on_each_nm2": {"Si*": 14, "CO*": 5.6}, "most_limiting_step": "CO* → CO(g), in the dose and purge of Mo(CO)6. Its barrier on the bare face is 1.99 eV. Made ten times faster both ways, it raises the growth a few cycles later from 0.1 to 0.42, the most of 14 tried that pile up no residue. Over the last 20 of 200 more cycles the mean growth is 0.42 with that haste, and 0.1 without."}}, "RPBE": {"outcomes": {"50 to 650 °C": "no growth of MoSi2"}, "°C": [100, 150, 200, 250, 300, 350, 400], "Mo in a cycle": [0, 0, 0, 0, 0, 0, 0], "Si in a cycle": [0, 0, 0, 0, 0, 0, 0], "Mo from the precursor alone, with no sink for its carbon": [0, 0, 0, 0, 0, 0, 0], "Mo from the precursor alone, if its residues can form solids, and its carbon graphite, with no barrier": [0, 0, 0, 0, 0, 0, 0], "C left in broken ligands by its first dose": [0, 0, 0, 0, 0, 0, 0], "at_400_°C_where_the_cycles_give_no_growth": {"left_on_each_nm2": {"Si*": 14}, "most_limiting_step": "Mo(CO)6* → Mo(CO)5* + CO*, in the dose and purge of Mo(CO)6. Its barrier on the bare face is 0.31 eV. Made ten times faster both ways, it raises the growth a few cycles later from 2.4e-08 to 2.4e-07, the most of 15 tried that pile up no residue. Over the last 20 of 200 more cycles the mean growth is 2.4e-07 with that haste, and 2.4e-08 without."}}, "rev-vdW-DF2, if every adsorbate crowds every other": {"50 °C": "no growth of MoSi2", "75 °C": "no growth of MoSi2, with solid SiC favoured", "100 to 300 °C": "no growth of MoSi2", "325 to 650 °C": "no growth of MoSi2; the precursor by itself deposits more if its residues can form Mo2C"}}, "one_simulated_cycle": {"about": "Cycle 100 of rev-vdW-DF2's simulation at 225 °C, on each nm². Only the largest amounts are given.", "doses": [{"dose": "Mo(CO)6", "gases_given_off_less_taken_up": {"CO(g)": 1.3, "Mo(CO)6(g)": -0.22}, "left_after_its_purge": {"Si*": 14, "CO*": 5.6}, "change_in_solids": {"MoSi2(s)": 0.22}}, {"dose": "SiH4", "gases_given_off_less_taken_up": {"H2(g)": 0.88, "SiH4(g)": -0.44, "CO(g)": 0.013}, "left_after_its_purge": {"Si*": 14, "CO*": 5.5}, "change_in_solids": {}}]}, "simulated_window_up_to_400_°C": {"rev-vdW-DF2": "none", "r²SCAN+rVV10": "none", "optB88-vdW": "none", "RPBE": "none", "agreement": "No functional has one.", "rev-vdW-DF2, if every adsorbate crowds every other": "none", "self-limited growth, without the window's other conditions": {"rev-vdW-DF2": "none", "r²SCAN+rVV10": "400 °C", "optB88-vdW": "none", "RPBE": "none"}}}